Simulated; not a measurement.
{"material": "amorphous SiO₂/largely crystalline HfO₂ with an oxide layer of 75% Tc and 25% Te", "family": "dipole layers between amorphous silica and largely crystalline hafnia", "design": {"dopant": "Te", "codopant": "Tc", "share": 75}, "added_cations_1e14_per_cm2": {"Tc": 5.44, "Te": 1.81}, "method": "Learned potentials made this structure. NEP89 quenched the two films, and PET-MAD relaxed them, and then, with every mass set to 25 u, melted the middle of the stack at 5000 K, held it at 3200 K for 4.5 ps, cooled it to 1400 K in 9 ps and then to 100 K, and relaxed it. r²SCAN at 500 eV (PAW, Γ point, dipole correction) then relaxed it for up to 12 steps, towards 0.12 eV/Å. Atoms tagged 0 stayed where the potentials put them, and those tagged 2 moved as one body. The undoped stacks' and crystalline oxides' values were calculated beforehand in the DFT code, with the same PAW files. A threshold shift is the vacuum step of a blank, which is the same stack with a layer of HfO₂, less this stack's. In trials with Tc alone, no chain of bonds joined the silica to the hafnia in 8 of 11 cells. The shift of such a cell is that of two separate faces with the oxide between them, and not of a bonded gate stack.", "check_against_measurements": "This method missed its check: for six elements, differences between mean shifts were 0.32 V off, where 0.25 was allowed and predicting no change gives 0.44. That supports a large change's direction, and not its size. The other quantities are unchecked. No measured shift was compared for Tc. No measured shift was compared for Te.", "limits": "There is no silicon channel, gate metal or fixed charge, and the layer was put at the interface by hand. The potentials have no explicit long-range electrostatics. PET-MAD's energies favour large dipoles more than r²SCAN's do, so it probably exaggerates differences between layers. The slab's free faces can set its gap. The melt's height is fixed by an assumed volume for each oxide, which the added thickness mostly repeats.", "note": "This is one small glass. Its step scatters from glass to glass by 0.6 to 1.2 V, depending on the layer, so only the mean of many is a prediction. A state's shares are as the DFT code divides it among the atoms, and another division would give other shares.", "zero_of_the_shifts": "The blank only adds HfO₂ to HfO₂, which should shift nothing, yet its vacuum step lies 0.26 ± 0.05 V from that of the stack with no layer, for an unknown cause. So the zero of these shifts is unsure by about that much, and those from the blank were mostly more negative than the measured ones.", "r2SCAN": {"vacuum_step_hafnia_less_silica_eV": -2.292, "slab_gap_eV": 0.693, "highest_filled_state_shares": {"O": 0.87, "Si": 0.0, "Hf": 0.0, "Te": 0.12, "Tc": 0.01}, "lowest_empty_state_shares": {"O": 0.51, "Si": 0.0, "Hf": 0.04, "Te": 0.0, "Tc": 0.46}, "threshold_shift_V": 1.524, "largest_force_left_eV_per_angstrom": 0.103, "dopants": {"Tc": {"effective_coordination_number": 3.95, "oxygen_bond_angstrom": 1.729, "share_of_its_oxygens_on_Si": 0.04, "share_of_its_oxygens_on_Hf": 0.5}, "Te": {"effective_coordination_number": 2.85, "oxygen_bond_angstrom": 1.875, "share_of_its_oxygens_on_Si": 0.2, "share_of_its_oxygens_on_Hf": 0.2}}, "Si_O_Si_bridges": 47, "oxygens_on_one_Si": 2, "O_O_bonds": 0}, "structure_from_the_learned_potentials": {"cell_angstrom": [10.5, 10.5, 32.0], "elements": "O Si Si O O Si Si O O Si O O O O O O Si Si O O O O O Si O O O O O Si O O Si Si Si O O O O O Si O Si O O Si O Si O O O O O O Si Si Si O Si O Si O O O O O Si Si Si O O O O O Hf O O O O O Hf O Hf O Hf O O O O Hf O O O O O Hf O Hf Hf O Hf O O Hf Hf O O O O Hf O O Hf O O Hf Hf O Hf Hf O Hf Hf O O O Hf O O O O Hf O Hf O O Hf Hf O O O O O O O Te Te O O Tc O Tc O O O Tc Tc O Tc O O O O O O O O O O O O O O O Tc O O", "tags": "100010010110110111110011000011111010011100101100100110011100101100100111222212212121221211222221122221211212112212211212111111212112211222111111111111111111111111111111111111111", "positions_angstrom": [[0.594, 4.135, 10.262], [0.858, 0.258, 6.618], [0.683, 7.931, 6.27], [0.767, 7.976, 7.9], [4.306, 2.194, 11.615], [5.648, 7.048, 6.525], [1.409, 3.101, 6.683], [4.781, 1.583, 14.414], [6.904, 7.275, 5.472], [2.838, 1.689, 12.079], [0.138, 9.447, 12.143], [8.52, 2.298, 8.146], [6.749, 2.493, 12.658], [5.633, 0.093, 11.893], [2.857, 6.079, 7.99], [2.56, 0.111, 12.359], [2.618, 6.45, 12.21], [5.816, 1.661, 11.601], [8.895, 7.572, 11.276], [1.924, 9.071, 10.245], [10.346, 3.455, 6.425], [1.143, 9.414, 5.736], [2.395, 2.641, 13.324], [9.401, 9.093, 11.156], [4.306, 6.373, 5.869], [8.108, 4.556, 6.924], [7.948, 8.412, 7.557], [8.141, 2.042, 5.672], [8.051, 9.902, 11.505], [7.713, 2.638, 9.524], [9.188, 5.129, 11.669], [2.263, 6.408, 10.617], [5.394, 6.641, 11.373], [8.178, 8.204, 5.936], [6.515, 9.487, 11.16], [1.36, 10.481, 8.141], [1.685, 6.778, 5.742], [1.961, 2.013, 10.738], [6.368, 9.399, 9.547], [2.26, 7.969, 12.656], [8.206, 0.493, 6.226], [6.148, 6.028, 7.673], [9.917, 3.764, 11.307], [6.993, 0.261, 7.321], [0.829, 2.743, 17.47], [1.746, 9.296, 11.866], [1.627, 2.932, 8.27], [8.802, 3.104, 6.749], [9.921, 9.388, 9.647], [5.395, 8.51, 7.254], [6.852, 3.969, 9.175], [8.873, 2.74, 10.644], [4.732, 6.456, 9.891], [9.749, 0.4, 6.74], [2.838, 5.842, 6.396], [1.893, 3.305, 9.786], [8.27, 6.159, 10.88], [6.774, 5.814, 11.419], [6.639, 9.308, 7.989], [1.596, 1.596, 6.05], [1.3, 3.814, 13.519], [2.412, 4.269, 6.11], [5.882, 8.13, 11.726], [6.57, 1.689, 10.15], [9.667, 7.594, 5.747], [8.064, 9.692, 5.231], [3.293, 5.8, 9.522], [0.899, 9.18, 8.991], [7.376, 5.182, 8.241], [8.328, 6.033, 9.248], [0.015, 3.238, 12.7], [3.249, 4.198, 9.799], [4.594, 6.532, 24.957], [4.263, 8.281, 26.768], [3.115, 10.032, 26.342], [7.072, 4.782, 26.722], [0.851, 1.262, 23.08], [9.516, 8.285, 26.765], [7.115, 10.035, 24.763], [8.636, 10.327, 21.297], [0.451, 1.282, 25.236], [5.892, 4.797, 23.149], [5.708, 4.781, 25.244], [6.744, 1.907, 20.89], [3.118, 3.031, 26.34], [1.82, 4.787, 26.718], [2.586, 6.231, 17.189], [7.121, 6.526, 24.761], [4.066, 8.449, 16.914], [7.211, 9.904, 22.667], [4.591, 3.032, 24.949], [4.589, 10.034, 24.958], [9.842, 6.535, 24.953], [1.819, 1.282, 26.708], [9.516, 4.787, 26.769], [4.798, 1.225, 21.211], [3.417, 5.573, 21.927], [8.371, 6.532, 26.345], [5.706, 1.284, 25.247], [9.514, 1.278, 26.764], [8.369, 3.033, 26.351], [5.902, 8.255, 23.053], [1.866, 3.036, 24.756], [2.127, 2.813, 22.683], [7.151, 3.152, 22.61], [7.121, 3.032, 24.764], [8.453, 4.814, 23.007], [9.842, 3.036, 24.96], [5.804, 9.952, 21.231], [4.648, 8.347, 21.169], [9.835, 10.032, 24.947], [7.074, 8.282, 26.714], [9.872, 4.706, 21.534], [1.866, 10.029, 24.755], [1.87, 6.531, 24.756], [8.661, 1.556, 20.157], [1.881, 6.612, 22.665], [4.26, 1.286, 26.768], [7.242, 6.444, 22.607], [3.118, 6.531, 26.343], [3.319, 10.153, 20.616], [9.762, 8.175, 21.27], [1.957, 10.021, 22.566], [7.476, 1.44, 15.293], [3.322, 1.116, 22.681], [0.826, 4.806, 23.147], [0.456, 4.786, 25.241], [8.001, 1.663, 18.216], [1.822, 8.284, 26.713], [0.649, 8.318, 23.113], [2.774, 0.43, 17.508], [8.369, 10.031, 26.344], [7.072, 1.286, 26.723], [1.657, 0.027, 19.323], [4.119, 3.199, 21.597], [4.262, 4.778, 26.763], [0.455, 8.286, 25.237], [5.704, 8.283, 25.244], [1.544, 8.717, 18.182], [7.528, 6.482, 17.929], [0.848, 9.533, 20.916], [0.583, 6.53, 21.164], [4.877, 1.478, 19.167], [8.402, 8.216, 22.776], [9.765, 3.647, 19.551], [8.92, 1.819, 16.543], [6.185, 2.701, 14.516], [10.18, 5.708, 17.373], [2.329, 2.001, 19.579], [2.959, 7.687, 17.907], [5.466, 0.373, 16.768], [0.998, 3.192, 19.099], [7.876, 8.982, 16.872], [4.224, 2.849, 16.855], [8.614, 6.366, 21.065], [4.827, 4.843, 20.94], [4.312, 1.301, 17.522], [3.656, 7.486, 19.523], [10.218, 5.492, 15.7], [6.12, 1.286, 23.137], [9.128, 8.423, 19.324], [8.744, 5.843, 14.972], [1.043, 3.395, 21.177], [8.962, 2.769, 21.781], [1.844, 5.245, 12.949], [6.249, 8.602, 19.119], [10.482, 1.052, 19.364], [4.23, 6.195, 12.414], [4.36, 4.837, 19.359], [3.167, 8.282, 22.512], [8.871, 3.616, 16.254], [1.774, 4.663, 19.012], [0.687, 6.762, 15.163], [6.49, 4.237, 20.849], [7.687, 8.108, 18.298], [5.686, 6.587, 21.13], [0.817, 4.068, 15.041]]}, "structure_after_r2SCAN": {"cell_angstrom": [10.5, 10.5, 32.0], "elements": "O Si Si O O Si Si O O Si O O O O O O Si Si O O O O O Si O O O O O Si O O Si Si Si O O O O O Si O Si O O Si O Si O O O O O O Si Si Si O Si O Si O O O O O Si Si Si O O O O O Hf O O O O O Hf O Hf O Hf O O O O Hf O O O O O Hf O Hf Hf O Hf O O Hf Hf O O O O Hf O O Hf O O Hf Hf O Hf Hf O Hf Hf O O O Hf O O O O Hf O Hf O O Hf Hf O O O O O O O Te Te O O Tc O Tc O O O Tc Tc O Tc O O O O O O O O O O O O O O O Tc O O", "tags": "100010010110110111110011000011111010011100101100100110011100101100100111222212212121221211222221122221211212112212211212111111212112211222111111111111111111111111111111111111111", "positions_angstrom": [[0.655, 4.099, 10.318], [0.858, 0.258, 6.618], [0.683, 7.931, 6.27], [0.767, 7.976, 7.9], [4.366, 2.186, 11.713], [5.648, 7.048, 6.525], [1.409, 3.101, 6.683], [4.927, 1.445, 14.54], [6.904, 7.275, 5.472], [2.883, 1.646, 12.075], [0.157, 9.424, 12.152], [8.52, 2.298, 8.146], [6.812, 2.4, 12.763], [5.651, 0.064, 11.902], [2.857, 6.079, 7.99], [2.592, 0.068, 12.353], [2.629, 6.408, 12.215], [5.871, 1.634, 11.66], [8.91, 7.562, 11.272], [1.93, 9.039, 10.243], [10.346, 3.455, 6.425], [1.143, 9.414, 5.736], [2.413, 2.577, 13.326], [9.416, 9.083, 11.161], [4.306, 6.373, 5.869], [8.108, 4.556, 6.924], [7.948, 8.412, 7.557], [8.141, 2.042, 5.672], [8.066, 9.883, 11.528], [7.728, 2.648, 9.532], [9.219, 5.128, 11.671], [2.271, 6.363, 10.626], [5.407, 6.617, 11.367], [8.178, 8.204, 5.936], [6.535, 9.463, 11.165], [1.36, 10.481, 8.141], [1.685, 6.778, 5.742], [2.052, 1.972, 10.713], [6.395, 9.395, 9.553], [2.261, 7.927, 12.658], [8.206, 0.493, 6.226], [6.148, 6.028, 7.673], [9.947, 3.757, 11.329], [6.993, 0.261, 7.321], [1.319, 2.172, 17.579], [1.76, 9.259, 11.861], [1.627, 2.932, 8.27], [8.802, 3.104, 6.749], [9.928, 9.399, 9.658], [5.395, 8.51, 7.254], [6.852, 3.969, 9.175], [8.897, 2.757, 10.643], [4.737, 6.449, 9.891], [9.749, 0.4, 6.74], [2.838, 5.842, 6.396], [1.936, 3.278, 9.782], [8.29, 6.147, 10.877], [6.793, 5.796, 11.416], [6.639, 9.308, 7.989], [1.596, 1.596, 6.05], [1.339, 3.762, 13.532], [2.412, 4.269, 6.11], [5.894, 8.105, 11.718], [6.604, 1.706, 10.204], [9.667, 7.594, 5.747], [8.064, 9.692, 5.231], [3.303, 5.784, 9.515], [0.899, 9.18, 8.991], [7.376, 5.182, 8.241], [8.341, 6.019, 9.248], [0.022, 3.231, 12.737], [3.287, 4.179, 9.783], [5.155, 5.918, 25.071], [4.825, 7.668, 26.882], [3.677, 9.418, 26.456], [7.634, 4.168, 26.836], [1.383, 0.641, 23.197], [10.078, 7.671, 26.879], [7.677, 9.422, 24.876], [9.086, 9.799, 21.37], [1.013, 0.668, 25.35], [6.423, 4.173, 23.237], [6.27, 4.167, 25.358], [7.197, 1.366, 20.968], [3.68, 2.418, 26.454], [2.382, 4.174, 26.832], [3.01, 5.673, 17.222], [7.683, 5.912, 24.874], [4.584, 7.853, 17.214], [7.731, 9.324, 22.776], [5.153, 2.418, 25.063], [5.151, 9.421, 25.072], [10.404, 5.922, 25.066], [2.38, 0.668, 26.822], [10.078, 4.174, 26.882], [5.278, 0.595, 21.202], [3.936, 4.93, 22.05], [8.933, 5.918, 26.459], [6.268, 0.67, 25.361], [10.076, 0.664, 26.878], [8.931, 2.419, 26.464], [6.456, 7.646, 23.172], [2.427, 2.422, 24.87], [2.647, 2.176, 22.796], [7.665, 2.534, 22.723], [7.683, 2.419, 24.878], [8.975, 4.199, 23.12], [10.403, 2.422, 25.074], [6.279, 9.375, 21.402], [5.166, 7.741, 21.219], [10.397, 9.418, 25.061], [7.636, 7.668, 26.828], [10.397, 4.085, 21.649], [2.427, 9.415, 24.869], [2.432, 5.918, 24.87], [9.164, 1.009, 20.199], [2.412, 5.994, 22.769], [4.822, 0.673, 26.882], [7.778, 5.856, 22.731], [3.68, 5.917, 26.457], [3.808, 9.498, 20.666], [10.285, 7.559, 21.357], [2.473, 9.384, 22.643], [7.63, 1.505, 15.417], [3.833, 0.484, 22.711], [1.353, 4.192, 23.254], [1.018, 4.172, 25.355], [8.482, 1.178, 18.277], [2.384, 7.67, 26.826], [1.182, 7.707, 23.22], [3.24, -0.137, 17.544], [8.931, 9.418, 26.458], [7.634, 0.672, 26.837], [2.164, -0.539, 19.388], [4.674, 2.575, 21.695], [4.824, 4.164, 26.877], [1.017, 7.672, 25.351], [6.266, 7.67, 25.358], [2.007, 8.142, 18.288], [7.818, 5.641, 18.422], [1.334, 8.952, 21.001], [1.101, 5.928, 21.279], [5.475, 0.544, 19.153], [8.95, 7.634, 22.856], [10.3, 3.088, 19.666], [9.206, 1.621, 16.558], [6.252, 2.638, 14.606], [10.561, 5.54, 17.609], [2.904, 1.406, 19.645], [3.389, 7.059, 18.065], [5.86, -0.2, 16.547], [1.533, 2.613, 19.197], [8.022, 7.98, 17.051], [4.812, 2.287, 17.116], [9.124, 5.747, 21.19], [5.365, 4.212, 21.072], [4.825, 0.65, 17.527], [3.996, 6.78, 19.702], [10.438, 5.335, 15.933], [6.694, 0.685, 23.262], [9.435, 7.802, 19.464], [8.882, 5.632, 15.378], [1.582, 2.761, 21.292], [9.454, 2.167, 21.867], [1.867, 5.204, 12.983], [6.535, 7.868, 19.401], [11.001, 0.494, 19.493], [4.244, 6.163, 12.412], [4.888, 4.277, 19.494], [3.689, 7.655, 22.581], [9.27, 3.414, 16.709], [2.301, 4.09, 19.144], [0.836, 6.62, 15.315], [7.013, 3.621, 20.889], [7.965, 7.296, 18.574], [6.185, 5.96, 21.297], [0.92, 3.944, 15.091]]}, "run_times": ["melt and quench of 2 cells with the learned potential PET-MAD, 64 runs (177 atoms): 2,347 to 5,969 s each on 4 vCPUs (AMD EPYC, Intel Xeon).", "r²SCAN relaxation, 125 runs (177 atoms): 145 to 1,381 s each on 16 vCPUs (AMD EPYC, Intel Xeon).", "HSE06 single point, 3 runs (177 atoms): 746 to 1,164 s each on 16 vCPUs (AMD EPYC)."]}